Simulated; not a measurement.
{"formula": "Hf2Zr3Fe2", "space_group": "C2/m", "property": "plasma frequency and Fermi velocity", "method": {"name": "r²SCAN", "program": "The DFT code and BoltzTraP2 26.3.1", "known_error": "In our tests on 28 metals, its plasma frequencies missed the measured ones by 13% in the median and were mostly too high, most of all in the magnets Fe and FeSn, at 1.7 and 2.6 times the measured."}, "notes": ["BoltzTraP2 interpolated the bands from 1102 irreducible k-points. The sums over the Fermi surface are at 300 K, without spin–orbit coupling. The plasma frequency is Drude's, unscreened. All electrons are taken to have one mean free path λ, which isn't calculated. Correlations that make electrons heavier are left out.", "These are the figures of the magnetic order that is given, and can change much with that order.", "The remaining notes are on the crystal's structure and ground state.", "r²SCAN puts the magnetic metals Cr, Fe and Co too low in energy beside many of their compounds, so one that has been made can seem unstable, most of all where that element is among its competing phases.", "r²SCAN can give a metal moments that are too large, or that the real one lacks, and can choose the wrong order."], "values": {"plasma_frequency_eV": 2.72, "rms_fermi_velocity_1e5_m_per_s": 2.32, "resistivity_times_mean_free_path_1e-16_ohm_m2": 16.8, "lowest_plasma_frequency_eV": 2.03, "highest_plasma_frequency_eV": 3.29, "resistivity_times_mean_free_path_along_best_axis_1e-16_ohm_m2": 12.0, "resistivity_times_mean_free_path_along_worst_axis_1e-16_ohm_m2": 27.9}, "structure": {"cell": {"a": 10.977, "b": 3.282, "c": 8.351, "beta": 115.7}, "sites": [["Hf", "4i", 0.3354, 0, 0.1759], ["Zr", "2a", 0, 0, 0], ["Zr", "4i", 0.1124, 0, 0.4333], ["Fe", "4i", 0.3213, 0, 0.7589]], "relaxed_in": "r²SCAN", "starting_structure": "a calculated one from the Alexandria database"}, "ground_state": {"method": "r²SCAN", "program": "dft", "energy_above_hull_meV_per_atom": 126, "magnetic_order": "antiferromagnetic"}, "notes_on_the_results": {"notes": ["The plasma frequency is 3.29 eV along b, 2.70 at 15° from the normal to the ab plane and 2.03 at 15° from a, with a root mean square of 2.72. On their own k-mesh, these sums have 1.02 states per eV and atom at the Fermi level.", "The resistivity times λ is 12.0 × 10⁻¹⁶ Ω m² along b, 16.8 at 19° from the normal to the ab plane and 27.9 at 19° from a, with a harmonic mean of 16.8."]}, "run_times": {"this_property": ["r²SCAN single point with band energies, 6 runs (7 atoms, 735 k-points, spin-polarised): from 39 s (bands at 144 k-points) to 2.4 min (bands at 396 k-points) on 16 vCPUs, summing to 7.0 min.", "BoltzTraP2, band interpolation and Boltzmann transport, 3 runs (7 atoms, 12 bands): from 6 s (144 irreducible k-points) to 13 s (1,102 irreducible k-points) on 4 vCPUs (AMD EPYC), summing to 26 s.", "Together these used 1.9 vCPU-hours."]}}